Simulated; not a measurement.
{"formula": "CuVO3", "space_group": "R-3", "property": "surface energy and band edges", "of": {"face": "(1 0 -1 1)", "termination": "O, with Cu at 0.30 Å beneath it as cut"}, "method": {"name": "r²SCAN on a slab, with HSE06 for the band edges that are marked so", "program": "dft", "known_error": "In our tests on ten faces, ionisation energies were on average 0.4 eV off in HSE06 and 0.8 in r²SCAN, and up to 1.1 and 1.7 too low (MgO), and seven faces' affinities 0.3 and 0.4 eV off on average, and up to 0.9 and 1.2; the surface energy is untested."}, "notes": ["The band edges are the crystal's own, and leave out the face's states in the gap.", "The cut breaks 16.6 Cu–O (2.02 to 2.24 Å) and 8.3 V–O (2.07 Å) bonds per nm², for the two new faces together.", "The slab is bare and stoichiometric. A learned potential (PET-OMat) chose its cut and starting positions, from which r²SCAN relaxed it, with its middle held. A reconstruction may have been missed.", "The remaining notes are on the crystal's structure and ground state.", "r²SCAN puts Cu's and Ag's filled d levels too high, so such a compound's gap is typically 0.8 to 1.5 eV too narrow, and can close."], "values": {"surface_energy_J_per_m2": 0.79, "ionisation_energy_eV": 5.44, "electron_affinity_eV": 4.72, "ionisation_energy_hse06_eV": 6.08, "electron_affinity_hse06_eV": 4.62, "gap_at_face_eV": 0.6, "filled_surface_states_above_valence_top_eV": 0.12, "tensile_surface_stress_averaged_over_directions_N_per_m": -0.2, "outer_atoms_move_out_from_slab_middle_A": {"O": -0.04}}, "structure": {"cell": {"a": 4.929, "c": 14.057}, "sites": [["Cu", "6c", 0, 0, 0.1415], ["V", "6c", 0, 0, 0.3552], ["O", "18f", 0.0078, 0.37, 0.9237]], "relaxed_in": "r²SCAN", "starting_structure": "a calculated one from the Materials Project", "slab": {"atoms": 50, "thickness_A": 20.4, "surface_cell": {"a": 4.93, "b": 5.48, "gamma": 116.7}}}, "ground_state": {"method": "r²SCAN", "program": "dft", "energy_above_hull_meV_per_atom": 0, "magnetic_order": "none"}, "run_times": {"this_property": ["The learned potential PET-OMat, first guess at the structure, which DFT may not use (10 atoms): 10 s on 4 vCPUs (AMD EPYC).", "The learned potential PET-OMat, screening and relaxations of candidate slabs, 3 runs (at most 128 atoms): from 43 s (1 face) to 6.8 min (14 faces) on 16 vCPUs, summing to 8.7 min.", "r²SCAN relaxation in a fixed cell, 6 runs (cell with vacuum): from 21 s (50 atoms, 25 k-points, 2 steps) to 13 min (100 atoms, 10 k-points, 11 steps) on 16 vCPUs (AMD EPYC), summing to 28 min.", "r²SCAN single point, 6 runs: from 15 s (30 atoms, 16 k-points, cell with vacuum) to 26 s (10 atoms, 360 k-points) on 4 vCPUs (AMD EPYC), summing to 2.2 min.", "r²SCAN single point, 6 runs (cell with vacuum): from 19 s (30 atoms, 36 k-points) to 2.9 min (100 atoms, 18 k-points) on 16 vCPUs, summing to 8.4 min.", "r²SCAN single point with band energies, 3 runs (cell with vacuum): from 66 s (50 atoms, 36 k-points, bands at 14 k-points) to 4.1 min (100 atoms, 18 k-points, bands at 22 k-points) on 16 vCPUs, summing to 7.5 min.", "r²SCAN single point with band energies, 2 runs (10 atoms, bands at 1 k-point): 7 s (196 k-points) and 7 s (200 k-points) on 4 vCPUs (AMD EPYC).", "HSE06 single point with band energies (10 atoms, 196 k-points, bands at 6 k-points): 57 s on 16 vCPUs (AMD EPYC).", "HSE06 single point, 2 runs (30 atoms, cell with vacuum): 80 s (16 k-points) and 11 min (12 k-points) on 16 vCPUs.", "HSE06 single point, unfinished (70 atoms, 8 k-points, cell with vacuum): 6.3 h on 16 vCPUs (AMD EPYC).", "Together these used 118 vCPU-hours.", "These runs were for 3 cuts of its faces together."]}}